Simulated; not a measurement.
{"formula": "La2PdAu3Ge4", "space_group": "P4mm", "property": "Mössbauer parameters", "of": {"nucleus": "197Au"}, "method": {"name": "r²SCAN", "program": "dft", "known_error": "Those of linear gold(I) were 11 to 38% too small, and those of square-planar gold(III) up to 1.9 mm/s off, most of all where the measured one is near zero."}, "notes": ["Spin–orbit coupling is left out, which can move the gradients at and beside Au. In our tests it moved some heavy elements' by next to nothing, and Bi's in Bi₂Se₃ by over half.", "The line was fitted to shifts from −1.47 to +2.45 mm/s, so one outside that range may be further off."], "caution": "Some of these results are doubtful; see the notes after them.", "values": {"sites": {"Au1": {"isomer_shift_mm_per_s": null, "quadrupole_splitting_mm_per_s": -0.42, "Vzz_1e21_V_per_m2": -3.94, "asymmetry": 0, "Vzz_axis": "along c (towards a neighbouring Ge)"}, "Au2": {"isomer_shift_mm_per_s": null, "quadrupole_splitting_mm_per_s": -1.31, "Vzz_1e21_V_per_m2": -12.3, "asymmetry": 0.13, "Vzz_axis": "along c"}}}, "structure": {"cell": {"a": 4.459, "c": 10.365}, "sites": [["La", "1a", 0, 0, 0], ["La", "1b", 0.5, 0.5, 0.4947], ["Pd", "1a", 0, 0, 0.3634], ["Au", "1b", 0.5, 0.5, 0.1179], ["Au", "2c", 0.5, 0, 0.743], ["Ge", "1a", 0, 0, 0.6016], ["Ge", "1b", 0.5, 0.5, 0.8771], ["Ge", "2c", 0.5, 0, 0.2515]], "relaxed_in": "r²SCAN", "starting_structure": "a calculated one, made by putting other elements into a structure from the Materials Project or the Crystallography Open Database and relaxing it with the learned potential PET-OMat"}, "ground_state": {"method": "r²SCAN", "program": "dft", "energy_above_hull_meV_per_atom": 0, "magnetic_order": "none"}, "notes_on_the_results": {"notes": ["The parameters are for atoms at rest. Velocities are for the γ ray of 77.3 keV. The splitting has the sign of eQVzz, for the ground level's tabulated quadrupole moment Q of +547 mb (Stone, IAEA, INDC(NDS)-0833, 2021). A site's number counts its element's sites in the structure's order.", "At Au1 the isomer shift comes out as +3.91 mm/s.", "At Au1, a coarser mesh of k-points changes the quadrupole splitting by 0.02 mm/s.", "At Au2 the isomer shift comes out as +2.14 mm/s.", "By Löwdin's projections in the DFT code, Au1's d orbitals hold 9.50 electrons, and dxy + dx²−y² − (dxz + dyz)/2 − dz² is +0.02, with z along the axis of Vzz; Au2's d orbitals hold 9.59 electrons, and dxy + dx²−y² − (dxz + dyz)/2 − dz² is +0.03, with z along the axis of Vzz. These counts move charge from anions to cations, so they compare only between sites with like neighbours, and to about 0.03 electron. A positive imbalance makes Vzz more positive, but uneven p orbitals, which aren't counted, often outweigh it.", "The isomer shift is against a source in Pt, from the density at the nucleus by a straight line that is fitted to the measured shifts of 12 sites. It misses those by nearly a fifth of their range, so the shift isn't given as a value."]}, "run_times": {"this_property": ["r²SCAN single point with electric field gradients (10 atoms, 1,960 k-points): 2.5 min on 4 vCPUs (Intel Xeon).", "r²SCAN single point with electric field gradients on a coarser k-mesh as a check (10 atoms, 968 k-points): 61 s on 4 vCPUs (Intel Xeon).", "r²SCAN single point (10 atoms, 432 k-points): 46 s on 4 vCPUs (AMD EPYC).", "Together these used 17 vCPU-minutes."]}}